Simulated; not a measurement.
{"material": "YSi on AlGaN₂(000-1)", "family": "contacts to nitride semiconductors", "design": {"semiconductor": "AlGaN2", "face": "(000-1)", "contact": "YSi"}, "name": "YSi on AlGaN₂(000-1)", "semiconductor": "AlGaN2", "semiconductor_face": "(000-1)", "contact": "YSi", "contact_structure": "CrB type", "contact_space_group": "Cmcm", "spin": "none, so any magnetic order is left out", "terminating_element": null, "segregated_element": null, "method": "Periodic cells of alternating semiconductor and contact, each with two interfaces and its own orientation of the contact, which takes the strain. The learned potential PET-MAD chose each cell's endings and arrangement. Our DFT code then relaxed all but the semiconductor's middle in r²SCAN (PAW, 480 eV). A barrier joins r²SCAN's Fermi level to the bulk's HSE06 band edges through the electrostatic potential in that middle, with spin–orbit coupling in the valence edge. It is the named face's, and the interface energy is the mean of that face's and the opposite one's. The interface energy is against the bulk semiconductor and the strained contact, whose strain energy is the learned potential's, at the chemical potentials given, which are in the middle of any range that is left free, and against the pure element for any added atoms. That with no reservoir has each cell at the potentials that favour it least, of those that the two crystals allow with the difference between the two mixed elements held as given. A relaxation has settled once its forces are under 0.12 eV/Å and the next step promises under 0.03 eV, or once they are under 0.35 eV/Å and two steps have gained under 0.03 eV.", "check_against_measurements": {"summary": "This method failed its comparison with measurements on such contacts. Against published electron barriers of 13 contacts on GaN and AlN, it was 1.16 eV off (root mean square), though studies of n-type and p-type layers differ by more than that among themselves. Within one study, the difference between two contacts was 1.00 eV off, which is worse than the 0.42 eV of predicting none. AlGaN₂, BN, most compounds and interface energies are unchecked. That comparison came before the search was made to favour stoichiometric faces, and a rerun of most of its cases was still worse than predicting none. The calculated gaps of GaN and AlN are 3.15 and 5.61 eV, against a measured 3.43 (Liu et al., MRS Proceedings) and 6.02 (Physical Review B 82, 075208, 2010). So these values are this method's, and aren't known to be a real contact's.", "properties": {}}, "notes": ["across this face the ordered alloy is a stack of pure planes, and each face is tried with only three of its four endings, so which parent compound's layer the contact meets, and a surplus of up to a plane, needn't be a preference", "on this polar face the barrier is rough, as the potential's slope in the semiconductor's middle is followed in a straight line to the face", "every interface is clean and at 0 K; the search lets the outer 3 to 4 Å of each crystal mix, which for a reactive metal can take up most or all of the contact, as that may be only 11 Å thick", "the search is short and can miss the lowest arrangement, and the barriers have no image lowering or band bending", "the k-mesh is shifted to leave out the zone's centre, so states at a band's very edge aren't sampled; a negative barrier means that the Fermi level lies in the band, and its size is rough", "VASP supplied the band edges' small steps from the k-mesh to the true extrema, and the spin–orbit shift", "the two mixed elements' chemical potentials differ as the energies of formation of AlN and GaN do, or as nearly as the contact allows", "in choosing the cells, any more or less N than a stoichiometric face has was priced at whichever end of the semiconductor's range of chemical potentials favours it least", "AlGaN₂ is an ordered crystal, which stands for the alloy with equal parts", "the search could add or remove outer atoms, so the element that meets the contact needn't be the one that usually ends this face"], "caution": "Some of these results are doubtful; see the notes after them.", "electron_barrier_eV": 1.91, "hole_barrier_eV": 2.27, "hse06_band_gap_eV": 4.18, "interface_energy_J_per_m2": 0.49, "interface_energy_with_no_reservoir_J_per_m2": 1.51, "values_are": "means over the cells", "cells_without_a_result": 0, "barrier_standard_error_eV": 0.14, "barrier_standard_error_is": "from the 0.27 eV by which such a contact's cells usually scatter", "chemical_potentials_against_the_elements_eV": {"Al": -2.6, "Ga": -0.65, "N": -0.65, "Y": -0.92, "Si": -0.92}, "cells": [{"contact_face": "(001)", "contact_strains_percent": [0.1, -5.5], "area_angstrom2": 42.8, "formula": "Al19Ga20N44Si14Y16", "electron_barrier_eV": 2.11, "hole_barrier_eV": 2.07, "interface_energy_J_per_m2": 0.27, "rough_electron_barrier_at_the_opposite_face_eV": 1.3, "k_mesh": [6, 4, 1], "largest_force_eV_per_angstrom": 0.064, "relaxation_settled": true, "thickest_mixed_layer_angstrom": 0.3, "contact_atoms": 30, "contact_atoms_over_3.6_angstrom_from_the_semiconductors": 16, "structure_from_the_learned_potential": {"lattice_angstrom": [[4.718, 2.724, 0.0], [-6.291, 5.448, 0.0], [-2.144, 1.755, 36.013]], "species": ["Si", "Si", "Y", "Y", "N", "Si", "Si", "N", "Y", "N", "N", "Y", "Ga", "N", "Ga", "N", "N", "N", "Ga", "N", "Ga", "Ga", "Al", "Al", "Al", "Al", "Al", "N", "N", "N", "N", "N", "Ga", "Ga", "Ga", "Ga", "Ga", "N", "N", "N", "N", "N", "Al", "Al", "Al", "Al", "Al", "N", "N", "N", "N", "N", "Ga", "Ga", "Ga", "Ga", "Ga", "N", "N", "N", "N", "N", "Al", "Al", "Al", "Al", "Al", "N", "N", "N", "N", "N", "Ga", "Ga", "Ga", "Ga", "Ga", "N", "N", "N", "N", "N", "Al", "Al", "Al", "Al", "N", "N", "N", "Y", "N", "N", "Y", "Y", "Y", "Si", "Si", "Y", "Y", "Si", "Si", "Y", "Y", "Si", "Si", "Y", "Y", "Si", "Si", "Y", "Y", "Si", "Si"], "cartesian_positions_angstrom": [[-1.102, 3.425, -12.688], [-4.134, 6.282, -12.848], [-4.029, 3.176, -12.628], [-0.772, 0.433, -12.546], [3.089, 3.754, -10.1], [-4.952, 4.406, -10.137], [-1.841, 2.701, -10.407], [-3.352, 3.5, -9.974], [1.182, 2.567, -10.595], [-4.505, 6.033, -9.76], [-0.616, 3.768, -9.854], [-2.391, 5.515, -10.654], [-4.685, 6.321, -7.861], [1.543, 2.749, -7.415], [-0.109, 3.682, -7.946], [-3.069, 5.433, -7.286], [0.006, 5.443, -7.212], [-0.022, 0.034, -7.256], [3.167, 3.624, -8.033], [-1.601, 2.678, -7.274], [-3.162, 3.596, -7.859], [-1.489, 6.411, -7.937], [-3.118, 5.448, -5.364], [-1.578, 2.707, -5.37], [0.002, 5.445, -5.333], [-0.012, 0.009, -5.361], [1.566, 2.733, -5.426], [-4.711, 6.362, -4.853], [-3.14, 3.634, -4.812], [-1.566, 6.365, -4.803], [3.127, 3.623, -4.82], [-0.002, 3.618, -4.827], [-4.718, 6.356, -2.846], [-3.145, 3.632, -2.846], [-1.573, 6.356, -2.846], [3.145, 3.632, -2.846], [0.0, 3.632, -2.846], [-3.145, 5.448, -2.178], [-1.573, 2.724, -2.178], [0.0, 5.448, -2.178], [0.0, 0.0, -2.178], [1.573, 2.724, -2.178], [-3.145, 5.448, -0.286], [-1.573, 2.724, -0.286], [0.0, 5.448, -0.286], [0.0, 0.0, -0.286], [1.573, 2.724, -0.286], [-4.718, 6.356, 0.286], [-3.145, 3.632, 0.286], [-1.573, 6.356, 0.286], [3.145, 3.632, 0.286], [0.0, 3.632, 0.286], [-4.718, 6.356, 2.252], [-3.145, 3.632, 2.252], [-1.573, 6.356, 2.252], [3.145, 3.632, 2.252], [0.0, 3.632, 2.252], [-3.145, 5.448, 2.919], [-1.573, 2.724, 2.919], [0.0, 5.448, 2.919], [0.0, 0.0, 2.919], [1.573, 2.724, 2.919], [-3.146, 5.45, 4.803], [-1.574, 2.722, 4.808], [-0.002, 5.453, 4.806], [0.001, 0.0, 4.812], [1.581, 2.72, 4.808], [-4.714, 6.35, 5.402], [-3.148, 3.639, 5.391], [-1.58, 6.353, 5.397], [3.147, 3.632, 5.395], [0.005, 3.634, 5.368], [0.011, 3.637, 7.301], [-3.145, 3.653, 7.341], [-1.597, 6.375, 7.352], [-4.726, 6.33, 7.365], [3.168, 3.622, 7.358], [-1.561, 2.742, 7.97], [-0.009, 5.456, 7.989], [1.565, 2.714, 7.996], [-1.569, 8.163, 8.054], [-3.145, 5.449, 8.095], [-1.548, 2.806, 9.826], [-0.026, 5.406, 9.835], [1.567, 2.723, 9.852], [-3.12, 5.392, 10.006], [-3.165, 3.571, 10.516], [2.891, 3.84, 10.529], [0.013, 3.63, 10.53], [-1.573, 8.133, 10.377], [1.883, 1.104, 10.76], [-1.526, 5.956, 10.807], [1.536, 4.589, 12.015], [-1.536, 4.656, 12.654], [2.022, 1.442, 13.016], [-0.793, 1.612, 13.589], [-4.181, 4.122, 13.658], [1.795, 4.956, 15.502], [-1.443, 7.688, 15.49], [0.04, 2.591, 15.557], [-3.146, 5.292, 15.442], [2.021, 1.744, 17.488], [-1.153, 4.495, 17.482], [-0.948, 1.389, 17.491], [-4.119, 4.116, 17.46], [1.74, 4.924, 19.421], [-1.4, 7.634, 19.429], [-0.006, 2.571, 19.41], [-3.164, 5.279, 19.423], [2.013, 1.738, 21.364], [-1.174, 4.479, 21.392], [-0.973, 1.365, 21.361], [-4.152, 4.054, 21.411]]}, "structure_relaxed_in_r2scan": {"lattice_angstrom": [[4.718, 2.724, 0.0], [-6.291, 5.448, 0.0], [-2.217, 1.73, 36.064]], "species": ["Si", "Si", "Y", "Y", "N", "Si", "Si", "N", "Y", "N", "N", "Y", "Ga", "N", "Ga", "N", "N", "N", "Ga", "N", "Ga", "Ga", "Al", "Al", "Al", "Al", "Al", "N", "N", "N", "N", "N", "Ga", "Ga", "Ga", "Ga", "Ga", "N", "N", "N", "N", "N", "Al", "Al", "Al", "Al", "Al", "N", "N", "N", "N", "N", "Ga", "Ga", "Ga", "Ga", "Ga", "N", "N", "N", "N", "N", "Al", "Al", "Al", "Al", "Al", "N", "N", "N", "N", "N", "Ga", "Ga", "Ga", "Ga", "Ga", "N", "N", "N", "N", "N", "Al", "Al", "Al", "Al", "N", "N", "N", "Y", "N", "N", "Y", "Y", "Y", "Si", "Si", "Y", "Y", "Si", "Si", "Y", "Y", "Si", "Si", "Y", "Y", "Si", "Si", "Y", "Y", "Si", "Si"], "cartesian_positions_angstrom": [[-1.045, 3.448, -12.707], [-4.092, 6.248, -12.842], [-3.993, 3.177, -12.663], [-0.716, 0.419, -12.575], [3.071, 3.747, -10.07], [-4.945, 4.427, -10.173], [-1.839, 2.684, -10.457], [-3.367, 3.492, -9.974], [1.186, 2.583, -10.662], [-4.494, 6.046, -9.762], [-0.62, 3.735, -9.835], [-2.353, 5.497, -10.66], [-4.684, 6.324, -7.878], [1.541, 2.748, -7.392], [-0.116, 3.678, -7.958], [-3.069, 5.432, -7.272], [0.009, 5.446, -7.216], [-0.021, 0.04, -7.249], [3.161, 3.625, -8.053], [-1.606, 2.675, -7.262], [-3.157, 3.595, -7.887], [-1.492, 6.418, -7.951], [-3.12, 5.447, -5.37], [-1.582, 2.704, -5.375], [0.001, 5.446, -5.345], [-0.01, 0.011, -5.369], [1.565, 2.736, -5.434], [-4.709, 6.365, -4.836], [-3.14, 3.633, -4.798], [-1.566, 6.366, -4.795], [3.129, 3.622, -4.807], [-0.005, 3.62, -4.816], [-4.718, 6.356, -2.846], [-3.145, 3.632, -2.846], [-1.573, 6.356, -2.846], [3.145, 3.632, -2.846], [0.0, 3.632, -2.846], [-3.145, 5.448, -2.178], [-1.573, 2.724, -2.178], [0.0, 5.448, -2.178], [0.0, 0.0, -2.178], [1.573, 2.724, -2.178], [-3.145, 5.448, -0.286], [-1.573, 2.724, -0.286], [0.0, 5.448, -0.286], [0.0, 0.0, -0.286], [1.573, 2.724, -0.286], [-4.718, 6.356, 0.286], [-3.145, 3.632, 0.286], [-1.573, 6.356, 0.286], [3.145, 3.632, 0.286], [0.0, 3.632, 0.286], [-4.718, 6.356, 2.252], [-3.145, 3.632, 2.252], [-1.573, 6.356, 2.252], [3.145, 3.632, 2.252], [0.0, 3.632, 2.252], [-3.145, 5.448, 2.919], [-1.573, 2.724, 2.919], [0.0, 5.448, 2.919], [0.0, 0.0, 2.919], [1.573, 2.724, 2.919], [-3.148, 5.451, 4.812], [-1.574, 2.721, 4.816], [-0.004, 5.455, 4.813], [-0.0, 0.0, 4.819], [1.582, 2.719, 4.818], [-4.717, 6.348, 5.396], [-3.148, 3.64, 5.381], [-1.581, 6.357, 5.393], [3.15, 3.63, 5.393], [0.006, 3.635, 5.356], [0.013, 3.636, 7.298], [-3.147, 3.658, 7.341], [-1.599, 6.383, 7.366], [-4.73, 6.322, 7.374], [3.175, 3.616, 7.375], [-1.562, 2.744, 7.942], [-0.008, 5.454, 7.961], [1.565, 2.71, 7.969], [-1.566, 8.164, 8.084], [-3.145, 5.451, 8.078], [-1.555, 2.816, 9.806], [-0.032, 5.402, 9.817], [1.561, 2.712, 9.834], [-3.118, 5.395, 10.008], [-3.173, 3.576, 10.475], [2.882, 3.844, 10.472], [0.01, 3.618, 10.484], [-1.584, 8.139, 10.481], [1.9, 1.116, 10.753], [-1.517, 5.946, 10.781], [1.53, 4.59, 11.98], [-1.546, 4.68, 12.7], [2.026, 1.442, 13.044], [-0.811, 1.594, 13.559], [-4.182, 4.104, 13.655], [1.77, 4.934, 15.497], [-1.464, 7.658, 15.478], [0.018, 2.564, 15.528], [-3.148, 5.278, 15.433], [2.005, 1.731, 17.48], [-1.161, 4.476, 17.479], [-0.962, 1.377, 17.473], [-4.142, 4.088, 17.473], [1.73, 4.908, 19.434], [-1.405, 7.615, 19.446], [-0.001, 2.584, 19.404], [-3.16, 5.27, 19.445], [1.98, 1.704, 21.38], [-1.192, 4.429, 21.435], [-0.999, 1.33, 21.378], [-4.176, 4.014, 21.442]]}}, {"contact_face": "(010)", "contact_strains_percent": [-2.9, -6.1], "area_angstrom2": 60.0, "formula": "Al28Ga28N63Si16Y24", "electron_barrier_eV": 2.01, "hole_barrier_eV": 2.18, "interface_energy_J_per_m2": 0.22, "rough_electron_barrier_at_the_opposite_face_eV": 0.48, "depth_of_the_deepest_atom_whose_bonding_differs_from_the_bulks_angstrom": 5.3, "k_mesh": [4, 4, 1], "largest_force_eV_per_angstrom": 0.112, "relaxation_settled": true, "thickest_mixed_layer_angstrom": 2.1, "contact_atoms": 40, "contact_atoms_over_3.6_angstrom_from_the_semiconductors": 18, "structure_from_the_learned_potential": {"lattice_angstrom": [[6.291, 5.448, 0.0], [-7.864, 2.724, 0.0], [2.338, -0.079, 36.33]], "species": ["Si", "Si", "Si", "Si", "Y", "Y", "Y", "Y", "N", "N", "N", "N", "Y", "Y", "Y", "N", "Y", "Ga", "Ga", "N", "N", "N", "N", "N", "Ga", "N", "N", "Ga", "Ga", "Ga", "Ga", "Al", "Al", "Al", "Al", "Al", "Al", "Al", "N", "N", "N", "N", "N", "N", "N", "Ga", "Ga", "Ga", "Ga", "Ga", "Ga", "Ga", "N", "N", "N", "N", "N", "N", "N", "Al", "Al", "Al", "Al", "Al", "Al", "Al", "N", "N", "N", "N", "N", "N", "N", "Ga", "Ga", "Ga", "Ga", "Ga", "Ga", "Ga", "N", "N", "N", "N", "N", "N", "N", "Al", "Al", "Al", "Al", "Al", "Al", "Al", "N", "N", "N", "N", "N", "N", "N", "Ga", "Ga", "Ga", "Ga", "Ga", "Ga", "Ga", "N", "N", "N", "N", "N", "N", "N", "Al", "Al", "Al", "Al", "Al", "Al", "Al", "N", "N", "N", "N", "N", "N", "N", "Y", "Y", "Y", "Y", "N", "N", "Y", "Y", "Y", "Y", "Si", "Si", "Si", "Si", "Si", "Si", "Si", "Si", "Y", "Y", "Y", "Y", "Y", "Y", "Y", "Y", "Si", "Si", "Si", "Si"], "cartesian_positions_angstrom": [[2.877, 3.646, -13.746], [-1.039, 4.998, -13.362], [-6.192, 2.978, -13.383], [-2.189, 1.64, -13.288], [-2.556, 7.311, -12.618], [0.476, 2.702, -12.457], [-3.661, 4.06, -12.525], [1.56, 5.998, -12.514], [3.057, 3.558, -12.013], [-0.096, 2.821, -10.114], [-2.11, 6.971, -10.118], [0.936, 6.478, -10.406], [-0.926, 4.992, -10.442], [-6.608, 2.842, -10.481], [-2.188, 1.816, -10.294], [-3.15, 3.915, -10.1], [3.648, 3.383, -9.915], [1.44, 6.39, -8.51], [-3.238, 3.708, -8.068], [-4.677, 2.612, -7.359], [3.215, 5.536, -8.891], [-0.078, 5.397, -7.626], [-1.677, 2.704, -7.357], [-3.261, 5.568, -7.368], [-0.021, 3.387, -8.141], [1.59, 2.867, -7.233], [-0.03, 0.098, -7.243], [-1.686, 6.531, -8.001], [-1.85, 0.766, -7.452], [-6.204, 3.741, -7.888], [3.045, 4.164, -7.263], [-4.699, 2.684, -5.442], [-3.138, 5.44, -5.406], [-1.586, 2.769, -5.406], [0.002, 5.439, -5.532], [0.028, 0.0, -5.348], [1.543, 2.725, -5.326], [3.157, 5.458, -5.21], [-6.265, 3.624, -4.84], [3.148, 3.595, -4.774], [-3.158, 3.635, -4.852], [-1.557, 6.339, -4.877], [-1.544, 0.95, -4.799], [-0.019, 3.66, -4.855], [1.543, 6.337, -4.84], [-6.291, 3.632, -2.846], [3.145, 3.632, -2.846], [-3.145, 3.632, -2.846], [-1.573, 6.356, -2.846], [-1.573, 0.908, -2.846], [0.0, 3.632, -2.846], [1.573, 6.356, -2.846], [-4.718, 2.724, -2.178], [-3.145, 5.448, -2.178], [-1.573, 2.724, -2.178], [0.0, 5.448, -2.178], [0.0, 0.0, -2.178], [1.573, 2.724, -2.178], [3.145, 5.448, -2.178], [-4.718, 2.724, -0.286], [-3.145, 5.448, -0.286], [-1.573, 2.724, -0.286], [0.0, 5.448, -0.286], [0.0, 0.0, -0.286], [1.573, 2.724, -0.286], [3.145, 5.448, -0.286], [-6.291, 3.632, 0.286], [3.145, 3.632, 0.286], [-3.145, 3.632, 0.286], [-1.573, 6.356, 0.286], [-1.573, 0.908, 0.286], [0.0, 3.632, 0.286], [1.573, 6.356, 0.286], [-6.291, 3.632, 2.252], [3.145, 3.632, 2.252], [-3.145, 3.632, 2.252], [-1.573, 6.356, 2.252], [-1.573, 0.908, 2.252], [0.0, 3.632, 2.252], [1.573, 6.356, 2.252], [-4.718, 2.724, 2.919], [-3.145, 5.448, 2.919], [-1.573, 2.724, 2.919], [0.0, 5.448, 2.919], [0.0, 0.0, 2.919], [1.573, 2.724, 2.919], [3.145, 5.448, 2.919], [-4.717, 2.729, 4.805], [-3.144, 5.45, 4.806], [-1.572, 2.724, 4.812], [0.002, 5.45, 4.807], [0.003, -0.001, 4.805], [1.573, 2.721, 4.806], [3.145, 5.447, 4.808], [-6.292, 3.63, 5.403], [3.144, 3.626, 5.391], [-3.148, 3.638, 5.393], [-1.572, 6.358, 5.397], [-1.57, 0.9, 5.386], [0.004, 3.633, 5.386], [1.572, 6.364, 5.387], [0.001, 3.634, 7.335], [-1.574, 0.888, 7.335], [-1.563, 6.361, 7.35], [3.14, 3.62, 7.341], [-6.283, 3.626, 7.359], [1.565, 6.379, 7.337], [-3.151, 3.651, 7.347], [-1.581, 2.712, 7.962], [3.124, 5.438, 7.984], [1.568, 2.715, 8.036], [0.006, 5.45, 8.012], [-3.138, 5.473, 8.044], [-1.563, 8.173, 8.059], [-4.708, 2.741, 8.055], [-1.583, 2.667, 9.814], [3.053, 5.437, 9.844], [1.49, 2.734, 9.906], [0.057, 5.424, 9.888], [6.26, 5.47, 9.936], [-3.116, 5.51, 9.922], [-4.645, 2.737, 9.95], [-1.641, 0.876, 10.462], [-0.067, 3.611, 10.488], [3.129, 3.64, 10.576], [-3.077, 3.688, 10.544], [1.56, 6.384, 10.556], [-6.247, 3.624, 10.679], [-1.494, 6.334, 10.642], [-1.586, 4.159, 12.272], [-0.197, 7.341, 12.339], [2.834, 2.348, 12.446], [4.006, 5.854, 12.564], [5.866, 5.278, 13.476], [-3.277, 4.666, 13.575], [-2.615, 6.307, 14.996], [0.078, 1.411, 15.031], [-3.743, 3.016, 15.077], [1.288, 4.921, 15.148], [3.812, 5.973, 16.035], [2.618, 2.558, 16.053], [-0.014, 7.31, 16.051], [-1.204, 3.894, 16.073], [-0.628, 5.611, 17.58], [3.239, 4.263, 17.568], [-5.773, 3.571, 17.59], [-1.843, 2.204, 17.589], [5.821, 5.261, 18.287], [1.902, 6.646, 18.331], [0.71, 3.216, 18.338], [-3.213, 4.609, 18.282], [-0.644, 5.599, 20.581], [3.249, 4.262, 20.597], [-5.773, 3.577, 20.608], [-1.839, 2.203, 20.617], [5.861, 5.345, 21.319], [1.882, 6.636, 21.386], [0.717, 3.216, 21.41], [-3.236, 4.527, 21.277]]}, "structure_relaxed_in_r2scan": {"lattice_angstrom": [[6.291, 5.448, 0.0], [-7.864, 2.724, 0.0], [2.351, -0.041, 36.364]], "species": ["Si", "Si", "Si", "Si", "Y", "Y", "Y", "Y", "N", "N", "N", "N", "Y", "Y", "Y", "N", "Y", "Ga", "Ga", "N", "N", "N", "N", "N", "Ga", "N", "N", "Ga", "Ga", "Ga", "Ga", "Al", "Al", "Al", "Al", "Al", "Al", "Al", "N", "N", "N", "N", "N", "N", "N", "Ga", "Ga", "Ga", "Ga", "Ga", "Ga", "Ga", "N", "N", "N", "N", "N", "N", "N", "Al", "Al", "Al", "Al", "Al", "Al", "Al", "N", "N", "N", "N", "N", "N", "N", "Ga", "Ga", "Ga", "Ga", "Ga", "Ga", "Ga", "N", "N", "N", "N", "N", "N", "N", "Al", "Al", "Al", "Al", "Al", "Al", "Al", "N", "N", "N", "N", "N", "N", "N", "Ga", "Ga", "Ga", "Ga", "Ga", "Ga", "Ga", "N", "N", "N", "N", "N", "N", "N", "Al", "Al", "Al", "Al", "Al", "Al", "Al", "N", "N", "N", "N", "N", "N", "N", "Y", "Y", "Y", "Y", "N", "N", "Y", "Y", "Y", "Y", "Si", "Si", "Si", "Si", "Si", "Si", "Si", "Si", "Y", "Y", "Y", "Y", "Y", "Y", "Y", "Y", "Si", "Si", "Si", "Si"], "cartesian_positions_angstrom": [[2.871, 3.64, -13.732], [-1.036, 5.002, -13.365], [-6.187, 2.975, -13.424], [-2.189, 1.633, -13.304], [-2.568, 7.308, -12.649], [0.474, 2.688, -12.483], [-3.664, 4.053, -12.57], [1.566, 5.994, -12.533], [3.014, 3.559, -11.993], [-0.13, 2.81, -10.083], [-2.101, 6.936, -10.058], [0.966, 6.495, -10.396], [-0.911, 4.984, -10.479], [-6.634, 2.829, -10.531], [-2.192, 1.82, -10.312], [-3.134, 3.923, -10.088], [3.661, 3.337, -9.92], [1.436, 6.412, -8.519], [-3.244, 3.714, -8.081], [-4.664, 2.608, -7.33], [3.227, 5.516, -8.844], [-0.077, 5.401, -7.607], [-1.676, 2.706, -7.34], [-3.257, 5.584, -7.355], [-0.011, 3.386, -8.156], [1.6, 2.895, -7.214], [-0.016, 0.106, -7.234], [-1.682, 6.548, -8.046], [-1.798, 0.782, -7.498], [-6.158, 3.773, -8.007], [3.051, 4.178, -7.286], [-4.699, 2.687, -5.451], [-3.137, 5.446, -5.418], [-1.587, 2.77, -5.412], [-0.002, 5.438, -5.556], [0.034, 0.004, -5.366], [1.543, 2.721, -5.34], [3.159, 5.453, -5.195], [-6.262, 3.624, -4.817], [3.151, 3.596, -4.757], [-3.155, 3.638, -4.833], [-1.556, 6.345, -4.86], [-1.548, 0.948, -4.785], [-0.018, 3.659, -4.839], [1.548, 6.333, -4.83], [-6.291, 3.632, -2.846], [3.145, 3.632, -2.846], [-3.145, 3.632, -2.846], [-1.573, 6.356, -2.846], [-1.573, 0.908, -2.846], [0.0, 3.632, -2.846], [1.573, 6.356, -2.846], [-4.718, 2.724, -2.178], [-3.145, 5.448, -2.178], [-1.573, 2.724, -2.178], [0.0, 5.448, -2.178], [0.0, 0.0, -2.178], [1.573, 2.724, -2.178], [3.145, 5.448, -2.178], [-4.718, 2.724, -0.286], [-3.145, 5.448, -0.286], [-1.573, 2.724, -0.286], [0.0, 5.448, -0.286], [0.0, 0.0, -0.286], [1.573, 2.724, -0.286], [3.145, 5.448, -0.286], [-6.291, 3.632, 0.286], [3.145, 3.632, 0.286], [-3.145, 3.632, 0.286], [-1.573, 6.356, 0.286], [-1.573, 0.908, 0.286], [0.0, 3.632, 0.286], [1.573, 6.356, 0.286], [-6.291, 3.632, 2.252], [3.145, 3.632, 2.252], [-3.145, 3.632, 2.252], [-1.573, 6.356, 2.252], [-1.573, 0.908, 2.252], [0.0, 3.632, 2.252], [1.573, 6.356, 2.252], [-4.718, 2.724, 2.919], [-3.145, 5.448, 2.919], [-1.573, 2.724, 2.919], [0.0, 5.448, 2.919], [0.0, 0.0, 2.919], [1.573, 2.724, 2.919], [3.145, 5.448, 2.919], [-4.719, 2.727, 4.817], [-3.146, 5.449, 4.817], [-1.574, 2.722, 4.823], [0.0, 5.449, 4.82], [0.001, -0.003, 4.816], [1.572, 2.72, 4.817], [3.143, 5.444, 4.82], [-6.293, 3.629, 5.392], [3.142, 3.625, 5.384], [-3.149, 3.637, 5.382], [-1.574, 6.357, 5.388], [-1.571, 0.898, 5.378], [0.004, 3.63, 5.375], [1.573, 6.362, 5.379], [0.0, 3.629, 7.343], [-1.577, 0.883, 7.343], [-1.567, 6.358, 7.359], [3.14, 3.615, 7.354], [-6.284, 3.622, 7.364], [1.565, 6.376, 7.349], [-3.151, 3.65, 7.354], [-1.582, 2.708, 7.941], [3.124, 5.434, 7.97], [1.565, 2.71, 8.016], [0.003, 5.444, 7.987], [-3.138, 5.466, 8.029], [-1.565, 8.172, 8.034], [-4.708, 2.739, 8.035], [-1.59, 2.667, 9.814], [3.056, 5.43, 9.854], [1.493, 2.723, 9.911], [0.042, 5.422, 9.888], [6.256, 5.468, 9.934], [-3.115, 5.495, 9.938], [-4.643, 2.737, 9.956], [-1.642, 0.873, 10.435], [-0.07, 3.61, 10.45], [3.12, 3.625, 10.541], [-3.068, 3.674, 10.505], [1.555, 6.379, 10.511], [-6.254, 3.62, 10.65], [-1.498, 6.347, 10.587], [-1.556, 4.064, 12.345], [-0.2, 7.327, 12.346], [2.8, 2.402, 12.496], [4.013, 5.871, 12.594], [5.898, 5.319, 13.466], [-3.255, 4.735, 13.533], [-2.6, 6.338, 15.005], [0.09, 1.425, 15.049], [-3.728, 3.071, 15.086], [1.308, 4.966, 15.227], [3.828, 6.008, 16.061], [2.641, 2.598, 16.086], [-0.013, 7.335, 16.087], [-1.192, 3.931, 16.092], [-0.628, 5.644, 17.636], [3.265, 4.3, 17.625], [-5.763, 3.607, 17.637], [-1.828, 2.242, 17.636], [5.828, 5.296, 18.305], [1.914, 6.681, 18.315], [0.721, 3.257, 18.326], [-3.197, 4.643, 18.293], [-0.626, 5.628, 20.636], [3.258, 4.3, 20.659], [-5.759, 3.608, 20.631], [-1.827, 2.24, 20.632], [5.875, 5.374, 21.334], [1.9, 6.664, 21.391], [0.725, 3.25, 21.416], [-3.219, 4.568, 21.278]]}}, {"contact_face": "(111)", "contact_strains_percent": [0.2, -5.0], "area_angstrom2": 60.0, "formula": "Al28Ga28N61Si18Y20", "electron_barrier_eV": 1.83, "hole_barrier_eV": 2.35, "interface_energy_J_per_m2": 0.79, "rough_electron_barrier_at_the_opposite_face_eV": 0.86, "k_mesh": [6, 2, 1], "largest_force_eV_per_angstrom": 0.072, "relaxation_settled": true, "thickest_mixed_layer_angstrom": 1.3, "contact_atoms": 38, "contact_atoms_over_3.6_angstrom_from_the_semiconductors": 21, "structure_from_the_learned_potential": {"lattice_angstrom": [[4.718, 2.724, 0.0], [-7.864, 8.172, 0.0], [1.758, 0.458, 35.141]], "species": ["Y", "Y", "Si", "Si", "Si", "Si", "N", "Y", "Y", "Si", "Si", "Y", "Y", "N", "N", "N", "N", "N", "Ga", "Ga", "Ga", "Ga", "N", "Ga", "N", "N", "N", "N", "N", "Ga", "Ga", "Al", "Al", "Al", "Al", "Al", "Al", "Al", "N", "N", "N", "N", "N", "N", "N", "Ga", "Ga", "Ga", "Ga", "Ga", "Ga", "Ga", "N", "N", "N", "N", "N", "N", "N", "Al", "Al", "Al", "Al", "Al", "Al", "Al", "N", "N", "N", "N", "N", "N", "N", "Ga", "Ga", "Ga", "Ga", "Ga", "Ga", "Ga", "N", "N", "N", "N", "N", "N", "N", "Al", "Al", "Al", "Al", "Al", "Al", "Al", "N", "N", "N", "N", "N", "N", "N", "Ga", "Ga", "Ga", "Ga", "Ga", "Ga", "Ga", "N", "N", "N", "N", "N", "N", "N", "Al", "Al", "Al", "Al", "Al", "Al", "Al", "N", "N", "N", "N", "N", "N", "N", "Y", "Y", "Y", "Y", "Si", "Si", "Si", "Si", "Y", "Y", "Y", "Y", "Si", "Si", "Si", "Si", "Y", "Y", "Y", "Y", "Si", "Si", "Si", "Si", "Y", "Y"], "cartesian_positions_angstrom": [[1.431, 2.295, -13.832], [-0.243, 7.77, -13.798], [0.035, 4.943, -13.652], [-6.35, 7.587, -13.629], [-0.395, 3.397, -11.935], [-2.416, 8.834, -11.9], [-2.124, 3.475, -11.904], [-2.42, 5.729, -11.558], [4.142, 3.247, -11.462], [-0.47, 7.857, -10.803], [1.547, 2.51, -10.71], [-5.097, 8.079, -11.061], [1.054, 5.402, -10.642], [-4.292, 6.32, -9.925], [-0.97, 6.443, -9.922], [1.149, 1.038, -9.903], [2.484, 3.722, -9.874], [-4.765, 8.176, -7.377], [-4.645, 6.362, -8.058], [-1.51, 6.395, -8.106], [1.482, 0.91, -8.026], [3.055, 3.599, -8.058], [-0.002, 5.449, -7.275], [-3.148, 9.085, -7.728], [-1.525, 8.188, -7.356], [-1.569, 2.667, -7.274], [4.644, 2.743, -7.325], [-3.067, 5.519, -7.296], [1.572, 2.674, -7.229], [0.011, 3.601, -7.594], [-3.121, 3.68, -7.55], [-4.743, 8.164, -5.409], [-3.125, 5.508, -5.363], [-1.549, 8.179, -5.406], [-1.567, 2.682, -5.315], [-0.019, 5.459, -5.321], [-0.014, 0.004, -5.387], [1.596, 2.688, -5.336], [-6.302, 9.055, -4.83], [-4.714, 6.362, -4.847], [-3.15, 9.069, -4.895], [-3.138, 3.648, -4.882], [-1.561, 6.38, -4.822], [3.144, 3.616, -4.809], [0.002, 3.626, -4.855], [-6.291, 9.08, -2.846], [-4.718, 6.356, -2.846], [-3.145, 9.08, -2.846], [-3.145, 3.632, -2.846], [-1.573, 6.356, -2.846], [3.145, 3.632, -2.846], [0.0, 3.632, -2.846], [-4.718, 8.172, -2.178], [-3.145, 5.448, -2.178], [-1.573, 8.172, -2.178], [-1.573, 2.724, -2.178], [0.0, 5.448, -2.178], [0.0, 0.0, -2.178], [1.573, 2.724, -2.178], [-4.718, 8.172, -0.286], [-3.145, 5.448, -0.286], [-1.573, 8.172, -0.286], [-1.573, 2.724, -0.286], [0.0, 5.448, -0.286], [0.0, 0.0, -0.286], [1.573, 2.724, -0.286], [-6.291, 9.08, 0.286], [-4.718, 6.356, 0.286], [-3.145, 9.08, 0.286], [-3.145, 3.632, 0.286], [-1.573, 6.356, 0.286], [3.145, 3.632, 0.286], [0.0, 3.632, 0.286], [-6.291, 9.08, 2.252], [-4.718, 6.356, 2.252], [-3.145, 9.08, 2.252], [-3.145, 3.632, 2.252], [-1.573, 6.356, 2.252], [3.145, 3.632, 2.252], [0.0, 3.632, 2.252], [-4.718, 8.172, 2.919], [-3.145, 5.448, 2.919], [-1.573, 8.172, 2.919], [-1.573, 2.724, 2.919], [0.0, 5.448, 2.919], [0.0, 0.0, 2.919], [1.573, 2.724, 2.919], [-4.717, 8.181, 4.802], [-3.145, 5.444, 4.814], [-1.577, 8.174, 4.796], [-1.568, 2.716, 4.805], [-0.001, 5.443, 4.805], [0.004, 0.007, 4.816], [1.576, 2.728, 4.821], [-6.283, 9.08, 5.407], [-4.731, 6.365, 5.364], [-3.144, 9.086, 5.399], [-3.142, 3.615, 5.375], [-1.57, 6.363, 5.38], [3.15, 3.631, 5.417], [-0.006, 3.627, 5.399], [-4.753, 6.374, 7.296], [-3.144, 3.579, 7.322], [-0.027, 3.625, 7.36], [-3.129, 9.098, 7.352], [-6.263, 9.087, 7.365], [-1.567, 6.367, 7.33], [3.155, 3.645, 7.388], [-3.184, 5.432, 7.859], [-0.012, 5.444, 8.014], [1.561, 2.73, 8.022], [-1.573, 8.185, 8.048], [-7.837, 8.184, 8.056], [-4.674, 8.164, 8.047], [-1.58, 2.726, 8.096], [-3.223, 5.433, 9.668], [1.543, 2.759, 9.887], [-0.081, 5.474, 9.908], [0.106, 0.098, 9.93], [-4.612, 8.153, 9.923], [-1.594, 8.095, 9.943], [-1.598, 2.731, 10.035], [-1.732, 6.276, 10.383], [-3.213, 3.67, 10.524], [3.131, 3.596, 10.542], [-6.127, 9.097, 10.542], [-0.006, 3.675, 10.602], [-4.712, 6.317, 10.614], [-3.071, 9.179, 10.699], [3.167, 2.034, 12.218], [-3.008, 5.14, 12.296], [-6.109, 6.97, 12.485], [0.456, 4.263, 12.787], [0.459, 1.308, 13.336], [-0.913, 6.834, 13.391], [-1.581, 5.202, 14.968], [-3.221, 10.594, 14.955], [-3.052, 7.738, 15.174], [-1.47, 2.313, 15.217], [0.414, 7.307, 15.852], [1.919, 1.842, 15.781], [0.515, 4.41, 15.988], [-5.812, 7.121, 15.941], [-0.221, 2.926, 17.808], [-1.806, 8.362, 17.743], [4.642, 2.749, 17.939], [-1.652, 5.48, 17.953], [1.764, 5.04, 18.584], [-4.546, 7.753, 18.548], [1.912, 2.152, 18.758], [-4.389, 4.871, 18.766], [1.156, 0.68, 20.568], [-0.423, 6.126, 20.533], [-1.868, 8.662, 20.672], [-0.215, 3.268, 20.901]]}, "structure_relaxed_in_r2scan": {"lattice_angstrom": [[4.718, 2.724, 0.0], [-7.864, 8.172, 0.0], [1.85, 0.57, 35.123]], "species": ["Y", "Y", "Si", "Si", "Si", "Si", "N", "Y", "Y", "Si", "Si", "Y", "Y", "N", "N", "N", "N", "N", "Ga", "Ga", "Ga", "Ga", "N", "Ga", "N", "N", "N", "N", "N", "Ga", "Ga", "Al", "Al", "Al", "Al", "Al", "Al", "Al", "N", "N", "N", "N", "N", "N", "N", "Ga", "Ga", "Ga", "Ga", "Ga", "Ga", "Ga", "N", "N", "N", "N", "N", "N", "N", "Al", "Al", "Al", "Al", "Al", "Al", "Al", "N", "N", "N", "N", "N", "N", "N", "Ga", "Ga", "Ga", "Ga", "Ga", "Ga", "Ga", "N", "N", "N", "N", "N", "N", "N", "Al", "Al", "Al", "Al", "Al", "Al", "Al", "N", "N", "N", "N", "N", "N", "N", "Ga", "Ga", "Ga", "Ga", "Ga", "Ga", "Ga", "N", "N", "N", "N", "N", "N", "N", "Al", "Al", "Al", "Al", "Al", "Al", "Al", "N", "N", "N", "N", "N", "N", "N", "Y", "Y", "Y", "Y", "Si", "Si", "Si", "Si", "Y", "Y", "Y", "Y", "Si", "Si", "Si", "Si", "Y", "Y", "Y", "Y", "Si", "Si", "Si", "Si", "Y", "Y"], "cartesian_positions_angstrom": [[1.361, 2.158, -13.831], [-0.315, 7.65, -13.739], [-0.051, 4.839, -13.66], [-6.413, 7.472, -13.601], [-0.484, 3.294, -11.948], [-2.504, 8.735, -11.867], [-2.198, 3.359, -11.984], [-2.531, 5.61, -11.389], [4.048, 3.171, -11.456], [-0.554, 7.784, -10.77], [1.446, 2.481, -10.726], [-5.193, 8.016, -11.01], [0.986, 5.335, -10.655], [-4.402, 6.285, -9.905], [-1.068, 6.392, -9.886], [1.091, 1.007, -9.894], [2.456, 3.612, -9.866], [-4.779, 8.182, -7.368], [-4.629, 6.335, -8.016], [-1.494, 6.359, -8.029], [1.458, 0.928, -8.009], [3.031, 3.645, -8.03], [0.063, 5.483, -7.265], [-3.15, 9.078, -7.772], [-1.535, 8.196, -7.328], [-1.572, 2.68, -7.24], [4.63, 2.734, -7.311], [-3.069, 5.51, -7.261], [1.563, 2.679, -7.213], [-0.008, 3.643, -7.536], [-3.014, 3.748, -8.162], [-4.74, 8.157, -5.416], [-3.115, 5.463, -5.4], [-1.554, 8.172, -5.403], [-1.602, 2.709, -5.357], [0.021, 5.492, -5.372], [-0.028, 0.006, -5.395], [1.584, 2.696, -5.336], [-6.304, 9.053, -4.811], [-4.711, 6.358, -4.823], [-3.157, 9.073, -4.852], [-3.134, 3.652, -4.788], [-1.555, 6.376, -4.8], [3.137, 3.623, -4.786], [-0.001, 3.637, -4.824], [-6.291, 9.08, -2.846], [-4.718, 6.356, -2.846], [-3.145, 9.08, -2.846], [-3.145, 3.632, -2.846], [-1.573, 6.356, -2.846], [3.145, 3.632, -2.846], [0.0, 3.632, -2.846], [-4.718, 8.172, -2.178], [-3.145, 5.448, -2.178], [-1.573, 8.172, -2.178], [-1.573, 2.724, -2.178], [0.0, 5.448, -2.178], [0.0, 0.0, -2.178], [1.573, 2.724, -2.178], [-4.718, 8.172, -0.286], [-3.145, 5.448, -0.286], [-1.573, 8.172, -0.286], [-1.573, 2.724, -0.286], [0.0, 5.448, -0.286], [0.0, 0.0, -0.286], [1.573, 2.724, -0.286], [-6.291, 9.08, 0.286], [-4.718, 6.356, 0.286], [-3.145, 9.08, 0.286], [-3.145, 3.632, 0.286], [-1.573, 6.356, 0.286], [3.145, 3.632, 0.286], [0.0, 3.632, 0.286], [-6.291, 9.08, 2.252], [-4.718, 6.356, 2.252], [-3.145, 9.08, 2.252], [-3.145, 3.632, 2.252], [-1.573, 6.356, 2.252], [3.145, 3.632, 2.252], [0.0, 3.632, 2.252], [-4.718, 8.172, 2.919], [-3.145, 5.448, 2.919], [-1.573, 8.172, 2.919], [-1.573, 2.724, 2.919], [0.0, 5.448, 2.919], [0.0, 0.0, 2.919], [1.573, 2.724, 2.919], [-4.718, 8.18, 4.81], [-3.146, 5.443, 4.822], [-1.578, 8.173, 4.805], [-1.57, 2.716, 4.813], [-0.003, 5.442, 4.813], [0.002, 0.006, 4.823], [1.575, 2.727, 4.829], [-6.284, 9.08, 5.399], [-4.73, 6.364, 5.358], [-3.144, 9.085, 5.39], [-3.143, 3.615, 5.367], [-1.571, 6.363, 5.375], [3.15, 3.632, 5.408], [-0.006, 3.627, 5.39], [-4.751, 6.37, 7.303], [-3.144, 3.578, 7.326], [-0.027, 3.625, 7.364], [-3.129, 9.096, 7.354], [-6.264, 9.082, 7.371], [-1.57, 6.365, 7.343], [3.154, 3.645, 7.394], [-3.184, 5.427, 7.855], [-0.011, 5.444, 7.999], [1.561, 2.727, 8.0], [-1.572, 8.184, 8.032], [-7.839, 8.182, 8.037], [-4.674, 8.163, 8.026], [-1.58, 2.726, 8.076], [-3.219, 5.424, 9.678], [1.542, 2.748, 9.882], [-0.069, 5.47, 9.913], [0.09, 0.084, 9.934], [-4.618, 8.154, 9.924], [-1.595, 8.098, 9.948], [-1.596, 2.725, 10.043], [-1.72, 6.276, 10.354], [-3.204, 3.667, 10.52], [3.124, 3.591, 10.507], [-6.14, 9.086, 10.501], [0.0, 3.667, 10.57], [-4.713, 6.319, 10.585], [-3.083, 9.168, 10.666], [3.156, 2.058, 12.246], [-2.985, 5.212, 12.31], [-6.148, 6.974, 12.478], [0.501, 4.301, 12.768], [0.432, 1.308, 13.285], [-0.883, 6.857, 13.365], [-1.586, 5.238, 14.959], [-3.241, 10.616, 14.933], [-3.046, 7.758, 15.19], [-1.483, 2.332, 15.218], [0.418, 7.345, 15.832], [1.889, 1.865, 15.739], [0.514, 4.436, 15.958], [-5.808, 7.15, 15.917], [-0.232, 2.947, 17.778], [-1.827, 8.376, 17.744], [4.643, 2.759, 17.93], [-1.641, 5.505, 17.95], [1.754, 5.056, 18.565], [-4.559, 7.769, 18.542], [1.9, 2.164, 18.731], [-4.368, 4.892, 18.756], [1.161, 0.674, 20.548], [-0.394, 6.134, 20.524], [-1.849, 8.659, 20.694], [-0.204, 3.258, 20.885]]}}, {"contact_face": "(111)", "contact_strains_percent": [0.2, -5.0], "area_angstrom2": 60.0, "formula": "Al28Ga28N63Si19Y21", "electron_barrier_eV": 1.71, "hole_barrier_eV": 2.48, "interface_energy_J_per_m2": 0.68, "rough_electron_barrier_at_the_opposite_face_eV": 0.85, "depth_of_the_deepest_atom_whose_bonding_differs_from_the_bulks_angstrom": 5.3, "k_mesh": [6, 2, 1], "largest_force_eV_per_angstrom": 0.109, "relaxation_settled": true, "thickest_mixed_layer_angstrom": 2.9, "contact_atoms": 40, "contact_atoms_over_3.6_angstrom_from_the_semiconductors": 22, "structure_from_the_learned_potential": {"lattice_angstrom": [[4.718, 2.724, 0.0], [-7.864, 8.172, 0.0], [4.864, -2.206, 36.026]], "species": ["Y", "Si", "Y", "Si", "Si", "N", "Si", "Y", "Y", "N", "Y", "Y", "Si", "N", "N", "N", "N", "N", "Y", "Si", "Ga", "Ga", "N", "Ga", "Ga", "N", "N", "N", "N", "Ga", "N", "N", "Ga", "Ga", "Al", "Al", "Al", "Al", "Al", "Al", "Al", "N", "N", "N", "N", "N", "N", "N", "Ga", "Ga", "Ga", "Ga", "Ga", "Ga", "Ga", "N", "N", "N", "N", "N", "N", "N", "Al", "Al", "Al", "Al", "Al", "Al", "Al", "N", "N", "N", "N", "N", "N", "N", "Ga", "Ga", "Ga", "Ga", "Ga", "Ga", "Ga", "N", "N", "N", "N", "N", "N", "N", "Al", "Al", "Al", "Al", "Al", "Al", "Al", "N", "N", "N", "N", "N", "N", "N", "Ga", "Ga", "Ga", "Ga", "Ga", "Ga", "Ga", "N", "N", "N", "N", "N", "N", "N", "Al", "Al", "Al", "Al", "Al", "Al", "Al", "N", "N", "N", "N", "N", "N", "N", "Si", "Y", "Y", "Y", "Y", "Si", "Si", "Si", "Si", "Y", "Y", "Y", "Y", "Si", "Si", "Si", "Si", "Y", "Y", "Y", "Y", "Si", "Si", "Si", "Si", "Y", "Y"], "cartesian_positions_angstrom": [[-1.357, 2.595, -14.418], [0.108, 0.085, -14.494], [-2.904, 8.059, -14.476], [-1.522, 5.432, -14.247], [0.83, 1.695, -12.889], [-3.578, 8.229, -12.414], [-0.758, 6.812, -12.436], [-5.432, 7.06, -11.91], [3.681, 2.135, -11.742], [1.644, 0.969, -11.581], [-2.775, 4.79, -11.55], [0.686, 4.384, -11.67], [-2.731, 7.747, -11.014], [-3.621, 6.421, -10.354], [3.391, 3.484, -9.889], [-2.312, 9.224, -10.241], [-2.952, 3.138, -10.044], [-0.067, 3.263, -9.892], [1.068, 1.177, -9.502], [-1.455, 2.393, -10.437], [-4.53, 6.407, -8.559], [-2.978, 9.13, -8.4], [-4.752, 8.342, -8.778], [-3.093, 3.551, -8.124], [0.013, 3.572, -7.962], [-1.568, 2.678, -7.291], [-1.45, 8.241, -7.517], [-7.718, 8.103, -7.381], [-3.165, 5.443, -7.463], [-1.526, 6.363, -7.663], [1.616, 2.59, -7.322], [0.062, 5.405, -7.366], [3.183, 3.547, -7.912], [-5.656, 8.719, -7.156], [-4.705, 8.172, -5.15], [-3.169, 5.431, -5.468], [-1.534, 8.229, -5.495], [-1.572, 2.712, -5.4], [0.036, 5.433, -5.41], [-0.004, -0.03, -5.422], [1.56, 2.72, -5.384], [-6.366, 9.107, -4.728], [-4.695, 6.326, -4.813], [-3.091, 9.072, -4.815], [-3.141, 3.638, -4.849], [-1.572, 6.37, -4.979], [3.144, 3.611, -4.852], [-0.006, 3.639, -4.841], [-6.291, 9.08, -2.846], [-4.718, 6.356, -2.846], [-3.145, 9.08, -2.846], [-3.145, 3.632, -2.846], [-1.573, 6.356, -2.846], [3.145, 3.632, -2.846], [0.0, 3.632, -2.846], [-4.718, 8.172, -2.178], [-3.145, 5.448, -2.178], [-1.573, 8.172, -2.178], [-1.573, 2.724, -2.178], [0.0, 5.448, -2.178], [0.0, 0.0, -2.178], [1.573, 2.724, -2.178], [-4.718, 8.172, -0.286], [-3.145, 5.448, -0.286], [-1.573, 8.172, -0.286], [-1.573, 2.724, -0.286], [0.0, 5.448, -0.286], [0.0, 0.0, -0.286], [1.573, 2.724, -0.286], [-6.291, 9.08, 0.286], [-4.718, 6.356, 0.286], [-3.145, 9.08, 0.286], [-3.145, 3.632, 0.286], [-1.573, 6.356, 0.286], [3.145, 3.632, 0.286], [0.0, 3.632, 0.286], [-6.291, 9.08, 2.252], [-4.718, 6.356, 2.252], [-3.145, 9.08, 2.252], [-3.145, 3.632, 2.252], [-1.573, 6.356, 2.252], [3.145, 3.632, 2.252], [0.0, 3.632, 2.252], [-4.718, 8.172, 2.919], [-3.145, 5.448, 2.919], [-1.573, 8.172, 2.919], [-1.573, 2.724, 2.919], [0.0, 5.448, 2.919], [0.0, 0.0, 2.919], [1.573, 2.724, 2.919], [-4.717, 8.173, 4.806], [-3.142, 5.442, 4.812], [-1.573, 8.166, 4.805], [-1.573, 2.73, 4.815], [0.001, 5.447, 4.811], [0.004, 0.001, 4.799], [1.572, 2.732, 4.804], [-6.292, 9.088, 5.38], [-4.72, 6.352, 5.38], [-3.143, 9.082, 5.387], [-3.152, 3.628, 5.412], [-1.572, 6.352, 5.402], [3.152, 3.632, 5.382], [0.001, 3.634, 5.406], [-4.726, 6.342, 7.32], [1.573, 0.936, 7.321], [3.166, 3.636, 7.322], [-3.134, 9.087, 7.334], [-1.57, 6.341, 7.361], [0.003, 3.645, 7.369], [-3.175, 3.617, 7.379], [-4.729, 8.17, 7.966], [-3.161, 5.452, 8.024], [-1.576, 8.168, 8.025], [-1.576, 2.712, 8.009], [0.022, 0.013, 8.025], [1.604, 2.747, 8.024], [-0.024, 5.436, 8.097], [-4.739, 8.183, 9.806], [-3.135, 5.445, 9.891], [-1.641, 8.152, 9.899], [-1.577, 2.72, 9.869], [-7.782, 8.165, 9.895], [1.645, 2.796, 9.897], [-0.043, 5.399, 10.033], [-4.761, 6.375, 10.475], [-3.15, 3.623, 10.475], [-3.199, 9.077, 10.481], [0.004, 3.524, 10.54], [1.626, 1.0, 10.566], [-1.627, 6.374, 10.598], [3.258, 3.633, 10.651], [-4.62, 6.497, 12.289], [-4.525, 9.484, 12.355], [0.009, 1.88, 12.263], [-2.986, 3.833, 12.67], [-1.743, 7.023, 12.897], [-6.596, 7.425, 13.372], [-0.203, 4.627, 13.475], [-5.853, 8.93, 15.056], [0.373, 6.132, 15.213], [-4.473, 6.303, 15.221], [1.839, 3.604, 15.276], [-1.585, 4.033, 15.976], [-3.139, 9.492, 15.93], [-1.752, 6.925, 16.056], [-0.111, 1.482, 16.11], [-0.983, 8.421, 17.82], [0.622, 2.955, 17.92], [-5.844, 8.57, 18.099], [0.45, 5.851, 18.099], [-2.956, 6.302, 18.642], [3.343, 3.562, 18.741], [-3.124, 9.189, 18.913], [-1.506, 3.722, 18.89], [-7.101, 7.939, 20.731], [-0.781, 5.218, 20.673], [0.615, 2.629, 20.914], [-0.885, 8.16, 20.667]]}, "structure_relaxed_in_r2scan": {"lattice_angstrom": [[4.718, 2.724, 0.0], [-7.864, 8.172, 0.0], [4.81, -2.165, 35.985]], "species": ["Y", "Si", "Y", "Si", "Si", "N", "Si", "Y", "Y", "N", "Y", "Y", "Si", "N", "N", "N", "N", "N", "Y", "Si", "Ga", "Ga", "N", "Ga", "Ga", "N", "N", "N", "N", "Ga", "N", "N", "Ga", "Ga", "Al", "Al", "Al", "Al", "Al", "Al", "Al", "N", "N", "N", "N", "N", "N", "N", "Ga", "Ga", "Ga", "Ga", "Ga", "Ga", "Ga", "N", "N", "N", "N", "N", "N", "N", "Al", "Al", "Al", "Al", "Al", "Al", "Al", "N", "N", "N", "N", "N", "N", "N", "Ga", "Ga", "Ga", "Ga", "Ga", "Ga", "Ga", "N", "N", "N", "N", "N", "N", "N", "Al", "Al", "Al", "Al", "Al", "Al", "Al", "N", "N", "N", "N", "N", "N", "N", "Ga", "Ga", "Ga", "Ga", "Ga", "Ga", "Ga", "N", "N", "N", "N", "N", "N", "N", "Al", "Al", "Al", "Al", "Al", "Al", "Al", "N", "N", "N", "N", "N", "N", "N", "Si", "Y", "Y", "Y", "Y", "Si", "Si", "Si", "Si", "Y", "Y", "Y", "Y", "Si", "Si", "Si", "Si", "Y", "Y", "Y", "Y", "Si", "Si", "Si", "Si", "Y", "Y"], "cartesian_positions_angstrom": [[-1.323, 2.576, -14.354], [0.203, 0.101, -14.493], [-2.875, 8.068, -14.454], [-1.502, 5.436, -14.243], [0.954, 1.73, -12.931], [-3.583, 8.302, -12.402], [-0.765, 6.828, -12.414], [-5.415, 7.129, -11.916], [3.701, 2.187, -11.754], [1.683, 1.035, -11.553], [-2.824, 4.789, -11.541], [0.653, 4.379, -11.685], [-2.681, 7.772, -11.046], [-3.568, 6.46, -10.336], [3.409, 3.497, -9.883], [-2.251, 9.232, -10.217], [-2.956, 3.167, -10.005], [-0.059, 3.253, -9.892], [1.075, 1.192, -9.522], [-1.475, 2.41, -10.454], [-4.522, 6.441, -8.584], [-2.973, 9.132, -8.409], [-4.758, 8.374, -8.786], [-3.1, 3.552, -8.12], [0.008, 3.568, -7.985], [-1.567, 2.677, -7.282], [-1.456, 8.228, -7.496], [-7.697, 8.119, -7.369], [-3.172, 5.445, -7.445], [-1.536, 6.361, -7.723], [1.626, 2.6, -7.31], [0.046, 5.399, -7.352], [3.191, 3.549, -7.94], [-5.683, 8.733, -7.174], [-4.707, 8.17, -5.178], [-3.171, 5.439, -5.474], [-1.538, 8.222, -5.507], [-1.57, 2.708, -5.406], [0.03, 5.439, -5.416], [-0.0, -0.032, -5.433], [1.561, 2.722, -5.39], [-6.354, 9.105, -4.716], [-4.701, 6.328, -4.799], [-3.096, 9.073, -4.804], [-3.136, 3.64, -4.834], [-1.573, 6.367, -4.926], [3.145, 3.609, -4.832], [-0.006, 3.643, -4.823], [-6.291, 9.08, -2.846], [-4.718, 6.356, -2.846], [-3.145, 9.08, -2.846], [-3.145, 3.632, -2.846], [-1.573, 6.356, -2.846], [3.145, 3.632, -2.846], [0.0, 3.632, -2.846], [-4.718, 8.172, -2.178], [-3.145, 5.448, -2.178], [-1.573, 8.172, -2.178], [-1.573, 2.724, -2.178], [0.0, 5.448, -2.178], [0.0, 0.0, -2.178], [1.573, 2.724, -2.178], [-4.718, 8.172, -0.286], [-3.145, 5.448, -0.286], [-1.573, 8.172, -0.286], [-1.573, 2.724, -0.286], [0.0, 5.448, -0.286], [0.0, 0.0, -0.286], [1.573, 2.724, -0.286], [-6.291, 9.08, 0.286], [-4.718, 6.356, 0.286], [-3.145, 9.08, 0.286], [-3.145, 3.632, 0.286], [-1.573, 6.356, 0.286], [3.145, 3.632, 0.286], [0.0, 3.632, 0.286], [-6.291, 9.08, 2.252], [-4.718, 6.356, 2.252], [-3.145, 9.08, 2.252], [-3.145, 3.632, 2.252], [-1.573, 6.356, 2.252], [3.145, 3.632, 2.252], [0.0, 3.632, 2.252], [-4.718, 8.172, 2.919], [-3.145, 5.448, 2.919], [-1.573, 8.172, 2.919], [-1.573, 2.724, 2.919], [0.0, 5.448, 2.919], [0.0, 0.0, 2.919], [1.573, 2.724, 2.919], [-4.718, 8.173, 4.814], [-3.142, 5.441, 4.82], [-1.573, 8.166, 4.813], [-1.573, 2.73, 4.824], [0.001, 5.445, 4.82], [0.004, 0.001, 4.807], [1.571, 2.733, 4.813], [-6.292, 9.09, 5.372], [-4.719, 6.352, 5.37], [-3.143, 9.083, 5.377], [-3.151, 3.628, 5.402], [-1.57, 6.353, 5.392], [3.153, 3.632, 5.374], [0.001, 3.633, 5.401], [-4.726, 6.342, 7.323], [1.573, 0.938, 7.327], [3.168, 3.635, 7.33], [-3.135, 9.088, 7.338], [-1.568, 6.34, 7.363], [0.004, 3.642, 7.382], [-3.172, 3.614, 7.386], [-4.727, 8.17, 7.941], [-3.16, 5.452, 7.998], [-1.576, 8.167, 8.0], [-1.576, 2.71, 7.994], [0.026, 0.011, 8.005], [1.608, 2.746, 8.006], [-0.022, 5.437, 8.075], [-4.735, 8.19, 9.796], [-3.138, 5.438, 9.881], [-1.644, 8.148, 9.891], [-1.563, 2.711, 9.88], [-7.788, 8.174, 9.9], [1.639, 2.787, 9.907], [-0.04, 5.396, 10.042], [-4.765, 6.376, 10.429], [-3.145, 3.62, 10.441], [-3.195, 9.076, 10.439], [0.011, 3.527, 10.501], [1.631, 0.992, 10.533], [-1.629, 6.37, 10.558], [3.256, 3.626, 10.628], [-4.602, 6.5, 12.248], [-4.53, 9.49, 12.363], [-0.006, 1.856, 12.361], [-3.0, 3.871, 12.663], [-1.722, 7.02, 12.891], [-6.581, 7.44, 13.315], [-0.193, 4.612, 13.428], [-5.87, 8.953, 15.022], [0.39, 6.136, 15.177], [-4.459, 6.294, 15.162], [1.825, 3.628, 15.317], [-1.572, 4.046, 15.928], [-3.147, 9.517, 15.885], [-1.778, 6.945, 15.997], [-0.133, 1.497, 16.023], [-0.987, 8.442, 17.784], [0.618, 2.979, 17.901], [-5.864, 8.602, 18.09], [0.441, 5.872, 18.063], [-2.952, 6.326, 18.589], [3.346, 3.584, 18.69], [-3.142, 9.22, 18.876], [-1.519, 3.743, 18.845], [-7.096, 7.971, 20.729], [-0.786, 5.235, 20.646], [0.588, 2.662, 20.88], [-0.871, 8.208, 20.625]]}}], "notes_on_the_results": {"notes": ["in cell 1 one or more of the contact's atoms have at least four N neighbours, as in their nitride, which the mixed layer's thickness can miss; the barrier is that of this reacted interface", "in cells 1, 2, 3 and 4 the two interfaces together hold much more N than the semiconductor's formula gives, as the search could add and remove atoms; a real contact with less N to draw on could have another barrier", "in 2 of its 4 cells the two crystals have mixed, so the interface isn't abrupt: the barrier there is that of the mixed layer found, and not of the contact's own crystal and face, and the interface energy includes the heat of that reaction, as far as this thin cell and short search let it go", "the search could add or remove atoms at the chemical potentials given, as if from a reservoir, and the interface energy includes what that gained; had the two crystals been their only source, with pure elements left over or the alloy's proportions shifted, the same cells would give 1.51 J/m², or less if those elements reacted in turn"]}, "run_times": ["structure search with the learned potential PET-MAD, 6 runs (113 to 182 atoms): 538 to 845 s each on 16 vCPUs (AMD EPYC, Intel Xeon).", "r²SCAN relaxation in our DFT code, 4 runs (113 to 159 atoms): 228 to 585 s each on 16 vCPUs (AMD EPYC, Intel Xeon).", "r²SCAN single point in our DFT code (113 atoms): 347 s on 16 vCPUs (Intel Xeon).", "r²SCAN single point in our DFT code, 3 runs (155 to 159 atoms): 80 to 120 s each on 16 vCPUs (AMD EPYC)."]}